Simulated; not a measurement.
{"formula": "RbTl2GeS3", "space_group": "C2/m", "property": "relaxed structure and formation energy", "method": {"name": "r²SCAN+rVV10", "program": "our DFT code", "known_error": "On compounds with a large volume per atom in our tests, it missed measured formation enthalpies by 0.06 eV per atom and volumes by 1.7% on average. Its competing phases and elements may have used any of our builds. Put on one zero, their energies agreed within 0.13 meV per atom in nine of ten, but about one magnetic run in fifty ended in another state."}, "notes": ["A learned potential took the relaxation's first steps, and DFT finished it. No distortion of lower symmetry was looked for, except any that an order of spins or orbitals brings, so the crystal may be unstable against one.", "The values with spin–orbit coupling rest on a further run, with no atom moved. All the others leave it out. In our tests on six compounds, our DFT code and VASP differed by 0.01 eV per atom on average in the coupling's effect on the formation energy.", "The hull is built from a list of measured and predicted phases of these elements, in the same method. Most of those were relaxed by a learned potential and then loosely by DFT, which in a few left the potential's cell as it was.", "Without spin–orbit coupling, which lowers free atoms of Tl, Pb, Bi and Po, the cohesive energy is too high.", "A label such as Tl1 counts that element's sites, in the structure's order.", "The formation energy is relative to bcc Rb, hcp Tl, diamond Ge and orthorhombic S₈.", "Our list of phases has no other structure of this formula, so none was compared.", "The gap in r²SCAN+rVV10 is typically 20 to 30% too narrow, by our tests.", "With spin–orbit coupling a gap in r²SCAN+rVV10 is usually too narrow, so it needn't be nearer the real one than the gap without."], "structure": {"cell": {"a": 8.637, "b": 12.452, "c": 8.1, "beta": 112.66}, "sites": [["Rb", "4g", 0, 0.1579, 0], ["Tl", "4f", 0.25, 0.25, 0.5], ["Tl", "4i", 0.2973, 0, 0.8123], ["Ge", "4i", 0.3854, 0, 0.3529], ["S", "4i", 0.1399, 0, 0.3784], ["S", "8j", 0.0841, 0.3553, 0.7929]], "relaxed_in": "r²SCAN+rVV10", "before_relaxation": {"source": "a calculated one, made by putting other elements into a structure from the Materials Project or the Crystallography Open Database and relaxing it with the learned potential PET-OMat", "space_group": "C2/m", "cell": {"a": 8.956, "b": 12.812, "c": 8.423, "beta": 114.94}, "sites": [["Rb", "4g", 0, 0.1626, 0], ["Tl", "4f", 0.25, 0.25, 0.5], ["Tl", "4i", 0.3031, 0, 0.7983], ["Ge", "4i", 0.3867, 0, 0.3517], ["S", "4i", 0.1449, 0, 0.3693], ["S", "8j", 0.0829, 0.3577, 0.7883]]}}, "values": {"formation_energy_eV_per_atom": -0.715, "energy_above_hull_meV_per_atom": 16, "cohesive_energy_eV_per_atom": 3.4, "band_gap_eV": 1.84, "gap_is_direct": false, "least_direct_gap_eV": 2.0, "density_g_per_cm3": 5.48, "volume_Å3_per_atom": 28.71, "magnetic_order": "none", "formation_energy_with_spin_orbit_eV_per_atom": -0.673, "band_gap_with_spin_orbit_eV": 1.62, "least_direct_gap_with_spin_orbit_eV": 1.77, "dimensions_of_bonding": 3, "is_polar": false, "nearest_neighbours_Å": {"Ge–S": 2.21, "Tl–S": 3.12, "Rb–S": 3.21}, "neighbours": {"Rb": "6 S (2 at 3.21, 2 at 3.33 and 2 at 3.44 Å), 1 Rb at 3.93 Å, 4 Tl (2 at 3.96 and 2 at 3.97 Å) and 2 Ge at 3.97 Å", "Tl1": "6 S (2 at 3.22, 2 at 3.29 and 2 at 3.47 Å)", "Tl2": "6 S at 3.12 to 3.49 Å, 1 Ge at 3.48 Å, 3 Tl (1 at 3.65 and 2 at 3.93 Å) and 2 Rb at 3.97 Å", "Ge": "3 S (1 at 2.21 and 2 at 2.23 Å) and 1 Ge at 2.44 Å [GeS₃, with angles of 108 and 111°]", "S1": "1 Ge at 2.21 Å, 4 Tl (1 at 3.24, 2 at 3.29 and 1 at 3.49 Å) and 2 Rb at 3.44 Å", "S2": "1 Ge at 2.23 Å, 4 Tl at 3.12 to 3.47 Å and 2 Rb at 3.21 and 3.33 Å"}, "lowest_mixture_of_other_formulas": [{"formula": "Rb2GeS3", "space_group": "C2/m", "share_of_atoms": 0.429, "formation_energy_eV_per_atom": -1.125, "structure_is_from": "the Materials Project"}, {"formula": "Tl4GeS4", "space_group": "Cc", "share_of_atoms": 0.321, "formation_energy_eV_per_atom": -0.496, "structure_is_from": "the Materials Project"}, {"formula": "Tl2S", "space_group": "P3", "share_of_atoms": 0.214, "formation_energy_eV_per_atom": -0.418, "structure_is_from": "the Materials Project"}, {"formula": "Ge", "share_of_atoms": 0.036}], "energy_above_that_mixture_meV_per_atom": 16}, "notes_on_the_results": {"notes": ["Through its 6 S, Tl1 shares edges with 4 Tl and 2 Ge, and corners with 10 Tl (Tl–S–Tl 106 to 143°) and 2 Ge. Through its 6 S, Tl2 shares a face with 1 Tl, edges with 3 Tl and 2 Ge, and corners with 8 Tl (Tl–S–Tl 106 to 143°) and 2 Ge. Through its 3 S, Ge shares edges with 4 Tl, and corners with 4 Tl. That count leaves out Rb.", "No moments survive from a start with parallel spins.", "The band gap is indirect, from the zone-boundary point k = (0, 0, 0.5) to a point near k = (0.11, 1, 0). The least direct gap lies at the zone-boundary point k = (0, 1, 0). Here k is in the reciprocal axes of the conventional cell."]}, "run_times": {"relaxation_and_ground_state": ["The learned potential PET-MAD, first guess at the structure, which DFT may not use (14 atoms): 17 s on 4 vCPUs (AMD EPYC).", "Our DFT code, r²SCAN+rVV10 single point, 3 runs (14 atoms): from 7 s (3×3×3 k-mesh) to 15 s (100 k-points) on 4 vCPUs, summing to 32 s.", "Our DFT code, r²SCAN+rVV10 relaxation (14 atoms, 3×3×3 k-mesh, 6 steps): 57 s on 4 vCPUs (AMD EPYC 7R43).", "Our DFT code, r²SCAN+rVV10 single point with band energies, 3 runs (14 atoms, 3×3×3 k-mesh): from 10 s (bands at 10 k-points) to 39 s (bands at 75 k-points) on 4 vCPUs, summing to 61 s.", "Our DFT code, r²SCAN+rVV10+SOC single point with band energies (14 atoms, 3×3×3 k-mesh, bands at 12 k-points): 30 s on 4 vCPUs (AMD EPYC).", "Our DFT code, r²SCAN+rVV10+SOC single point with band energies (14 atoms, 3×3×3 k-mesh, with a search for the band edges over many further k-points): 9 s on 16 vCPUs (AMD EPYC).", "Together these used 16 vCPU-minutes."]}}